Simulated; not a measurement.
{"step": "RuF5* → RuF4* + F*", "face": "CsCl-type RuSi(110)", "about": "Part of a network of reactions for the thermal atomic layer deposition of RuSi on itself. The slab was cut from the crystal at rev-vdW-DF2's lattice (a = 2.931 Å), and is 6.3 Å thick, with its lowest 50% of atoms held and Ru and Si outermost. In rev-vdW-DF2 it had the lowest surface energy of 8 endings of 5 low-index faces that aren't polar, each in its smallest cell, at chemical potentials midway between those of the film's equilibria with its two neighbouring solids. In rev-vdW-DF2's tests of this slab with Cl, CO and an adatom, a finer k-mesh than the energies' moved an energy of adsorption by up to 0.03 eV (1.5%), a wider cell (where the site was the same) by 0.02 eV (1.1%), and more held layers by 0.04 eV (2.2%), where the percentages are of those energies' mean size. The film is taken to be this form of the crystal, though it may grow in another, or be amorphous.", "method": "Plane-wave PAW DFT in our DFT code. rev-vdW-DF2 made the structures and vibrations, from starts that learned potentials proposed, and r²SCAN+rVV10, optB88-vdW and RPBE are single points on those structures. optB88-vdW is close kin to rev-vdW-DF2, so their agreement shows little, and RPBE has no dispersion, so it binds large fragments too weakly. A star marks what is adsorbed. Each fragment is alone in its cell on a clean face, where a film that grows is crowded and rough. Energies are electronic, with no zero-point energy unless they say so. The slab is Ru32Si32, with its lowest 32 atoms held, in a cell of 0.97 nm² by 22.5 Å, with a dipole correction. Its k-mesh is 2×2 shifted for structures and 3×3 for energies, which are extrapolated from a Gaussian smearing of 0.2 eV. Each energy had a search for lower electronic states. rev-vdW-DF2's also tested for a magnet, and the other methods have spin only where it found one. Wavenumbers are with the slab held still, so by the reduced mass the stretch of a bond to one of its atoms is too low, by up to about half where that atom is much the lighter. Reactants and products are each at their lowest found, and apart, from runs that aren't among those timed here. For a metal complex that any cycle doses, a whole silane, H2, O2, O3 and N2O, that is only among the forms in which it lands from the gas. Free molecules and solids were relaxed in rev-vdW-DF2 too, in cells and meshes of their own, and each method has one cutoff for them and the slab. Atoms count as bonded within 1.22 times the sum of their covalent radii plus 0.1 Å, and hollows of different stacking aren't told apart.", "search": "The learned potential PET-MAD began 18 scans and 40 guesses with the bonds half made, and refined the lowest, which it also tried at 24 other places. Another learned potential climbed from 32 copies of the lowest tops. DFT tried 2 of the lowest paths, and a lower one may exist. Moves between sites and conformers are taken to be faster than the step. One calculator jumped between all these structures, which is the likely cause of any warning on its trajectory's energy.", "known_errors": ["Against 15 barriers of small molecules on Ru, Rh, Ir and NiAl, derived from measurements (three are those of functionals that match molecular beams, one of them RPBE), the mean absolute error was 0.41 eV (46% of the mean size) in rev-vdW-DF2, 0.50 (55%) in r²SCAN+rVV10, 0.35 (39%) in optB88-vdW and 0.16 (18%) in RPBE. On average rev-vdW-DF2 put the 7 from the gas 0.56 eV (77%) too low, the 5 splittings on the surface 0.29 eV (31%) too low and the 3 recombinations 0.28 eV (22%) too high. In rev-vdW-DF2, 29 differences between them of over 0.2 eV (0.87 on average) were 58% off, and 86% had the right sign. So rev-vdW-DF2 missed our pass mark (0.2 eV and 25%, with differences under 50% off and 85% right in sign). RPBE met it. Trends between faces are barely tested. No measured case had a halogen, a precursor or a large ligand, or was on Mo or a silicide.", "In all 26 whole reactions that were checked against tabulated enthalpies (of metal halides, carbonyls and RuO₄), all four methods put the way from the gaseous precursor to the film too far uphill, by a mean 1.6 to 1.9 eV a molecule (47% to 57% of the mean size). Their spread doesn't show this error, and how it's shared among the steps is unknown.", "A random 162 steps were searched again on PET-MAD alone, about three times as hard and from another seed. In rev-vdW-DF2 its top was over 0.1 eV lower (about 14% of a typical barrier) in 24, and that much higher in 11. Only 10 of the lower ones were converged saddles that lead to the products, and those were at most 0.5 eV lower.", "As a test of the program alone, VASP made r²SCAN+rVV10 single points on the same structures for 1099 steps of smaller fragments without spin. Its barriers differed from our DFT code's by a mean 0.004 eV (0.6% of their mean size), and by at most 0.03."], "outcome": "The top is a saddle that was converged on DFT's forces, with a negative curvature along its mode. DFT relaxations from its two sides gave the structures before and after it. Those could stop at 0.05 eV/Å, so either may be a shelf and no true minimum.", "top_above_the_reactants_eV": {"rev-vdW-DF2": 0.56, "r²SCAN+rVV10": 0.78, "optB88-vdW": 0.89, "RPBE": 0.99, "range": "0.43 eV, 53% of their mean size (0.33 eV without RPBE)"}, "top_above_the_free_molecule_eV": {"rev-vdW-DF2": -3.6, "r²SCAN+rVV10": -3.76, "optB88-vdW": -3.78, "RPBE": -2.17, "range": "1.61 eV, 48% of their mean size (0.18 eV without RPBE)", "signs": "agree"}, "reaction_energy_eV": {"rev-vdW-DF2": -0.75, "r²SCAN+rVV10": -0.25, "optB88-vdW": -0.79, "RPBE": -0.36, "range": "0.54 eV, 100% of their mean size (0.54 eV without RPBE)", "signs": "agree"}, "rates": {"about": "By transition-state theory, at kT/h over the highest in free energy of the top and the two sides, with no tunnelling, diffusion or count of equivalent paths. Where two fragments meet, a constant is per site, and is to be multiplied by both coverages. The adsorbate's atoms vibrate harmonically on a rigid slab, with imaginary modes and those under 50 cm⁻¹ raised to that, which understates the entropy of what is loosely bound.", "°C": [200, 300, 400], "forward": {"rev-vdW-DF2_zero_point_change_to_the_top_eV": 0.03, "rev-vdW-DF2_prefactor_over_the_top_at_300_°C_per_s": "6.0e+10", "log10_rate_constant_per_s": {"rev-vdW-DF2": [4.6, 5.6, 6.3], "r²SCAN+rVV10": [2.2, 3.6, 4.7], "optB88-vdW": [1.0, 2.7, 3.8], "RPBE": [-0.1, 1.8, 3.1], "range": [4.7, 3.8, 3.2], "range_without_RPBE": [3.6, 2.9, 2.5]}}, "backward": {"rev-vdW-DF2_zero_point_change_to_the_top_eV": 0.0, "rev-vdW-DF2_prefactor_over_the_top_at_300_°C_per_s": "8.9e+12", "log10_rate_constant_per_s": {"rev-vdW-DF2": [-1.0, 1.5, 3.2], "r²SCAN+rVV10": [2.0, 3.9, 5.3], "optB88-vdW": [-5.0, -1.8, 0.4], "RPBE": [-1.4, 1.1, 2.9], "range": [7.0, 5.7, 4.9], "range_without_RPBE": [7.0, 5.7, 4.9]}}, "from_the_gas": {"about": "Of an ideal gas that is trapped at every collision, and then either leaves or takes this step, on 15 sites a nm².", "collisions_per_site_and_s_at_10_Pa": [5800.0, 5200.0, 4800.0], "log10_chance_per_collision": {"rev-vdW-DF2": [0.0, 0.0, 0.0], "r²SCAN+rVV10": [0.0, 0.0, 0.0], "optB88-vdW": [0.0, 0.0, 0.0], "RPBE": [0.0, 0.0, 0.0], "range": [0.0, 0.0, 0.0], "range_without_RPBE": [0.0, 0.0, 0.0]}}}, "in_rev-vdW-DF2": {"apart": {"RuF5*": "Ru to 1 Ru; F to 1 Si (×4)", "RuF4*": "Ru to 1 Ru; F to 1 Si (×4)", "F*": "F to 1 Si"}, "along_the_path": {"before": {"eV_against_the_top_on_the_structures_mesh": -0.04, "parting_Ru1–F2_Å": 2.29, "bonded": "Ru to 2 Ru and 1 Si; F to 1 Si; F to 1 Ru (×3)"}, "top": {"eV_against_the_top_on_the_structures_mesh": 0.0, "parting_Ru1–F2_Å": 2.7, "bonded": "Ru to 2 Ru and 1 Si; F to 1 Si; F to 1 Ru (×3)"}, "after": {"eV_against_the_top_on_the_structures_mesh": -0.62, "parting_Ru1–F2_Å": 3.84, "bonded": "Ru to 1 Ru and 2 Si; F to 1 Si (×2); F to 1 Ru (×2)"}}, "at_the_top": {"bonds_to_the_slab_Å": {"Ru1–Si(s)": [2.32], "Ru1–Ru(s)": [2.76, 2.83], "F2–Si(s)": [1.66], "F3–Ru(s)": [2.32], "F4–Ru(s)": [2.16], "F5–Ru(s)": [2.15]}, "own_bonds_Å": {"Ru1–F3": 2.11, "Ru1–F4": 2.0, "Ru1–F5": 1.96, "Ru1–F6": 1.88}, "bader_charge_e": -2.08, "bader_charges_e": {"Ru1": 1.08, "F2": -0.85, "F3": -0.65, "F4": -0.59, "F5": -0.56, "F6": -0.52}, "work_function_eV": {"clean": 5.14, "with_it": 6.48}, "d_band_centre_of_the_bonded_atoms_when_clean_eV": -1.33, "largest_move_of_a_slab_atom_Å": 0.52, "wavenumbers_cm-1": "69i 69 77 107 134 149 167 174 197 227 261 304 309 364 479 498 562 610", "structure_Å": "Ru1 0.00 0.00 1.94; F2 2.17 1.59 2.12; F3 0.60 -2.02 1.86; F4 -0.61 1.90 2.10; F5 -1.87 -0.57 2.11; F6 0.56 -0.14 3.74; Si(s) 0.76 -0.51 -0.18; Ru(s) -1.96 -0.52 -0.03; Ru(s) -0.28 1.90 -0.04; Si(s) 2.36 1.94 0.51; Ru(s) 1.49 -2.93 -0.09"}}, "run_times": ["a search for a fragment's poses with the learned potential PET-MAD (70 atoms): 726 s on 16 vCPUs (Intel Xeon).", "a search for a step's saddles with the learned potential PET-MAD (70 atoms): 859 s on 16 vCPUs (Intel Xeon).", "rev-vdW-DF2 search for a saddle and its ends in our DFT code, with the learned potential PET-MAD choosing the steps, 2 runs (70 atoms): 222 to 252 s each on 16 vCPUs (AMD EPYC).", "rev-vdW-DF2 relaxation of a slab in our DFT code (64 atoms): 22 s on 16 vCPUs (AMD EPYC).", "rev-vdW-DF2 single point on a slab in our DFT code, with a search for lower electronic states, 3 runs (64 to 70 atoms): 13 to 190 s each on 16 vCPUs (AMD EPYC).", "r²SCAN+rVV10 single point on a slab in our DFT code, with a search for lower electronic states, 2 runs (64 to 70 atoms): 57 to 197 s each on 16 vCPUs (AMD EPYC).", "optB88-vdW single point on a slab in our DFT code, with a search for lower electronic states, 2 runs (64 to 70 atoms): 25 to 29 s each on 16 vCPUs (AMD EPYC).", "RPBE single point on a slab in our DFT code, with a search for lower electronic states, 2 runs (64 to 70 atoms): 15 to 84 s each on 16 vCPUs (AMD EPYC, Intel Xeon).", "searches for saddles and their ends with a learned potential, and not DFT (70 atoms): 28 s on one shared H100.", "rev-vdW-DF2 force constants of an adsorbate by finite differences in our DFT code (70 atoms): 502 s on 16 vCPUs (AMD EPYC)."]}